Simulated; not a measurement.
{"formula": "LiTlHgTe2", "space_group": "C2/m", "property": "spin–orbit splittings at the band edges", "method": {"name": "r²SCAN with spin–orbit coupling", "program": "dft", "known_error": "In our tests on 11 semiconductors with no atom heavier than tellurium, r²SCAN's split-off energies were typically 5% under the measured ones (in Carrier and Wei, arXiv:cond-mat/0403409), while its gaps are usually too narrow, and its spin splittings have had only one test against measurement (Sakano et al., arXiv:1205.3005)."}, "notes": ["The bands, and so the gap, were made self-consistent with spin–orbit coupling, with no atom moved.", "The crystal has an inversion, which with time reversal keeps every level twofold, so no band's spins are split.", "Coordinates of k are in the reciprocal axes of the conventional cell.", "The remaining notes are on the crystal's structure and ground state.", "Without spin–orbit coupling, a narrow gap in r²SCAN+rVV10 of a compound of Sb, Te, Hg or Tl can be too wide as well as too narrow.", "With spin–orbit coupling a gap in r²SCAN+rVV10 is usually too narrow, so it needn't be nearer the real one than the gap without."], "caution": "The crystal's structure or ground state is in some doubt; see the notes after the results.", "values": {"r²SCAN_gap_without_the_coupling_eV": 1.09, "r²SCAN_gap_with_the_coupling_eV": 0.93, "valence_top_at": "near k = (0.01, 0.15, 0)", "conduction_bottom_at": "near k = (0.29, 0, −0.54)", "valence_spin_splitting_meV": 0, "valence_spin_splitting_coefficient_α_eV_Å": 0, "conduction_spin_splitting_meV": 0, "conduction_spin_splitting_coefficient_α_eV_Å": 0}, "structure": {"cell": {"a": 14.519, "b": 4.596, "c": 11.024, "beta": 126.19}, "sites": [["Li", "4i", 0.1176, 0, 0.4087], ["Tl", "4i", 0.3562, 0, 0.8303], ["Hg", "4i", 0.387, 0, 0.2351], ["Te", "4i", 0.0812, 0, 0.8832], ["Te", "4i", 0.3232, 0, 0.425]], "relaxed_in": "r²SCAN+rVV10", "starting_structure": "a calculated one from the Alexandria database"}, "ground_state": {"method": "r²SCAN+rVV10", "program": "dft", "energy_above_hull_meV_per_atom": 30, "magnetic_order": "none"}, "notes_on_the_results": {"notes": ["Without the coupling, neither edge is a threefold level that lies clear of the other bands, so no split-off energy is given.", "The remaining notes are on the crystal's structure and ground state.", "The crystal's relaxation moved far from the starting structure."]}, "run_times": {"this_property": ["r²SCAN single point, 2 runs (10 atoms): 22 s (30 k-points) and 32 s (144 k-points) on 4 vCPUs (Intel Xeon).", "r²SCAN single point with band energies, 2 runs (10 atoms, 30 k-points): 14 s (bands at 85 k-points) and 17 s (bands at 73 k-points) on 16 vCPUs (Intel Xeon).", "r²SCAN single point with band energies, 3 runs (10 atoms, 30 k-points): from 13 s (bands at 15 k-points) to 25 s (bands at 48 k-points) on 4 vCPUs (Intel Xeon), summing to 56 s.", "r²SCAN+SOC single point with band energies (10 atoms, 30 k-points, with a search for the band edges over many further k-points): 15 s on 16 vCPUs (Intel Xeon).", "Together these used 20 vCPU-minutes."]}}